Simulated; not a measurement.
{"formula": "Na2Pb3ThS6", "space_group": "C2/m", "property": "effective masses", "method": {"name": "r²SCAN+rVV10 without spin–orbit coupling or phonons, as the bare bands' conductivity masses, averaged over each edge's carriers at 300 K", "program": "The DFT code and BoltzTraP2 26.3.1", "known_error": "We have no test on the bands of thorium, whose masses depend strongly on the functional."}, "notes": ["A carrier's mass is the harmonic mean over directions.", "The distance to the next band is the least at one k-point, among the states within 0.1 eV of the edge.", "In reality an actinide's 5f bands are much changed by spin–orbit coupling and by correlation, which are left out, so the figures for any edge that is made of them are only a rough guide.", "Coordinates of k are in the reciprocal axes of the conventional cell.", "The remaining notes are on the crystal's structure and ground state.", "The gap in r²SCAN+rVV10 is typically 20 to 30% too narrow, by our tests.", "With spin–orbit coupling a gap in r²SCAN+rVV10 is usually too narrow, so it needn't be nearer the real one than the gap without."], "values": {"electron_mass_mₑ": 0.43, "electron_masses_by_direction_mₑ": {"at 5° from a": 0.31, "along b": 0.36, "at 5° from the normal to the ab plane": 1.0}, "electron_density_of_states_mass_mₑ": 0.45, "effective_density_of_conduction_states_at_300_K_per_cm3": 7.6e+18, "conduction_bottom_at": "zone-boundary point k = (0, 0, 0.5)", "distance_to_the_next_conduction_band_eV": 0.31, "hole_mass_mₑ": 0.55, "hole_masses_by_direction_mₑ": {"at 15° from [101]": 0.36, "at 16° from [10−1]": 0.67, "along b": 0.88}, "hole_density_of_states_mass_mₑ": 0.55, "effective_density_of_valence_states_at_300_K_per_cm3": 1e+19, "valence_top_at": "zone-boundary point k = (0, 0, 0.5)", "distance_to_the_next_valence_band_eV": 0.29}, "structure": {"cell": {"a": 7.135, "b": 12.322, "c": 7.242, "beta": 108.69}, "sites": [["Na", "4g", 0, 0.167, 0], ["Pb", "2c", 0, 0, 0.5], ["Pb", "4h", 0, 0.3323, 0.5], ["Th", "2b", 0, 0.5, 0], ["S", "4i", 0.2652, 0, 0.2466], ["S", "8j", 0.238, 0.3416, 0.234]], "relaxed_in": "r²SCAN+rVV10", "starting_structure": "a calculated one from the Alexandria database"}, "ground_state": {"method": "r²SCAN+rVV10", "program": "dft", "energy_above_hull_meV_per_atom": 8, "magnetic_order": "none"}, "run_times": {"this_property": ["r²SCAN+rVV10 single point with band energies, 6 runs (12 atoms, 32 k-points): from 9 s (bands at 293 k-points) to 18 s (bands at 320 k-points) on 16 vCPUs, summing to 68 s.", "BoltzTraP2, band interpolation and Boltzmann transport (12 atoms, 5 bands, 688 irreducible k-points): 31 s on 4 vCPUs (AMD EPYC).", "Together these used 20 vCPU-minutes."]}}